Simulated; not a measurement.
{"formula": "ScGa2Al", "space_group": "P4/mmm", "property": "optical response and colour of a metal", "method": {"name": "r²SCAN", "program": "dft", "known_error": "In our tests on 21 metals, its reflectance near 633 nm missed the measured one by 4 percentage points in the median, but by 19 to 28 in copper, TiN and AuAl₂, and in an earlier test by 38 in VN."}, "notes": ["The spectrum is that of independent particles, without local fields or spin–orbit coupling. The free electrons' damping isn't calculated, but taken as 0.1 eV. The transitions between bands are smeared by 0.1 eV, and their lifetimes, which would smooth peaks and dips, are left out.", "A reflectance is a flat surface's at normal incidence, and the colour is that of its mirror reflection in daylight. They and ε are means over polarisations. The film is free-standing and has that mean ε, and the sunlight is AM1.5G. The sphere is far smaller than the wavelength, and a value for a range is a mean over photon energy.", "The lowest plasmon is taken as the first energy at which ε₁ rises through zero with an ε₂ under 2, or under 5 if that zero is sharp. The strongest peak of energy loss can lie far higher. Over 8 eV ε₁ often grazes zero, so the plasmon can be many eV wide, and another zero could have counted. Its energy hasn't been tested against measurement."], "values": {"unscreened_plasma_energy_of_free_electrons_eV": 6.44, "polarisation_of_plasmon_and_onset": "none, as they are those of the mean ε", "lowest_plasmon_eV": 14.95, "interband_onset_eV": null, "reflectance_percent": {"450 nm": 70, "550 nm": 69, "633 nm": 63, "650 nm": 63}, "permittivity_at_633_nm": {"ε1": 7.1, "ε2": 44}, "interband_ε2": {"0.5 eV": 11, "0.75 eV": 9.1, "1 eV": 14, "1.25 eV": 16, "1.5 eV": 30, "2 eV": 44, "3 eV": 15, "5 eV": 11}, "colour_CIELAB": {"L*": 86, "a*": -3, "b*": -1, "C*": 4}, "sunlight_absorbed_by_an_opaque_piece_percent": 36, "daylight_through_a_10_nm_film_percent": 9, "width_of_hyperbolic_range_eV": 0.0, "absorption_of_a_small_sphere_in_water_um2_per_um3": {"400 to 700 nm": 8.8, "700 to 1350 nm": 4.6}, "mean_interband_ε2_from_800_to_2500_nm": 15}, "structure": {"cell": {"a": 4.085, "c": 4.023}, "sites": [["Sc", "1a", 0, 0, 0], ["Ga", "2e", 0, 0.5, 0.5], ["Al", "1c", 0.5, 0.5, 0]], "relaxed_in": "r²SCAN", "starting_structure": "a calculated one from the Alexandria database"}, "ground_state": {"method": "r²SCAN", "program": "dft", "energy_above_hull_meV_per_atom": 2, "magnetic_order": "none"}, "notes_on_the_results": {"notes": ["The free electrons' plasma energy is 6.44 eV (6.5 across c and 6.4 along c). The mean ε₁ first rises through zero at 1.13 eV, but with an ε₂ of 18 that is too damped to count as a plasmon. The lowest zero that is sharp, or has little loss, is the plasmon at 14.95 eV.", "Up to 8 eV, the mean ε₂ of the transitions between bands has local peaks of 45 at 2.1 eV and 13 at 4.5 eV. It is already over 1 at 0.3 eV, the lowest energy that is looked at, so no onset is given. A clear window, in which it stays under 1 just above the plasmon, is looked for only where the plasmon lies under 5 eV.", "Between 0.5 and 5 eV, a small sphere of it in water absorbs with its most prominent peak at 1.13 eV, where its cross-section for each volume is 6.6 μm² per μm³ and ε is −0.10 + 17i. By 5 eV that cross-section has risen further, to 43. The sphere's plasmon needs ε₁ near −3.5 and a small ε₂."]}, "run_times": {"this_property": ["r²SCAN single point with independent-particle optics (4 atoms, 864 k-points, 47 bands, k·p interpolation between the k-points): 45 s on 4 vCPUs (Intel Xeon)."]}}